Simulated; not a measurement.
{"formula": "GeSe2", "space_group": "Fdd2", "property": "surface energy and band edges", "of": {"face": "(1 1 1)", "terminations": ["half a plane of Ge, with half a plane of Se at 0.50 Å and Se at 0.65 Å beneath it as cut", "half a plane of Se, with half a plane of Ge at 0.50 Å and Se at 1.47 Å beneath it as cut"]}, "method": {"name": "r²SCAN+rVV10 on a slab", "program": "dft"}, "notes": ["The cut isn't flat, but goes round some atoms.", "The cut breaks 2.3 Ge–Se (2.36 to 2.37 Å) bonds per nm², for the two new faces together.", "The slab's two sides differ, so its energy and stress are their means, and any pair of numbers is in the order of the terminations.", "The slab is bare and stoichiometric. A learned potential (PET-OMat) chose its cut and starting positions, from which r²SCAN+rVV10 relaxed it, with its middle held.", "The remaining notes are on the crystal's structure and ground state.", "The gap in r²SCAN+rVV10 is typically 20 to 30% too narrow, by our tests."], "caution": "Some of these results are doubtful; see the notes after them.", "structure": {"cell": {"a": 12.382, "b": 23.671, "c": 7.163}, "sites": [["Ge", "8a", 0, 0, 0], ["Ge", "16b", 0.1235, 0.1383, -0.0163], ["Se", "16b", 0.0484, 0.0746, 0.2051], ["Se", "16b", 0.0579, 0.1288, 0.6748], ["Se", "16b", 0.0866, 0.2306, 0.0891]], "relaxed_in": "r²SCAN+rVV10", "starting_structure": "a calculated one from the Materials Project", "slab": {"atoms": 72, "thickness_A": 12.0, "surface_cell": {"a": 7.15, "b": 24.73, "gamma": 81.7}}}, "values": {"mean_surface_energy_J_per_m2": null, "ionisation_energy_eV": null, "electron_affinity_eV": null}, "ground_state": {"method": "r²SCAN+rVV10", "program": "dft", "energy_above_hull_meV_per_atom": 11, "magnetic_order": "none"}, "notes_on_the_results": {"notes": ["More than 3.5 Å below the face, neighbouring atoms move 0.5 Å against each other as the slab relaxes, so it may no longer be a piece of this crystal. So its figures are unreliable, and none is given as a value.", "The remaining notes are on the crystal's structure and ground state.", "The crystal lies 11 meV per atom above another structure of this formula, one from the Materials Project in space group I-42d."], "on_the_method": {"known_error": "None applies, since it gives no value."}}, "run_times": {"this_property": ["The learned potential PET-OMat, first guess at the structure, which DFT may not use (18 atoms): 13 s on 4 vCPUs (AMD EPYC).", "The learned potential PET-OMat, screening and relaxations of candidate slabs, 3 runs (at most 128 atoms): from 89 s (1 face) to 5.8 min (13 faces) on 16 vCPUs, summing to 9.4 min.", "r²SCAN+rVV10 single point, 24 runs: from 14 s (36 atoms, 4 k-points, cell with vacuum) to 13 min (108 atoms, 40 k-points, cell with vacuum) on 16 vCPUs, summing to 64 min.", "r²SCAN+rVV10 single point, 7 runs: from 22 s (18 atoms, 30 k-points) to 4.6 min (18 atoms, 440 k-points) on 4 vCPUs, summing to 10 min.", "r²SCAN+rVV10 relaxation in a fixed cell (36 atoms, 6 k-points, cell with vacuum, 7 steps): 5 s on one H100 GPU.", "r²SCAN+rVV10 relaxation in a fixed cell, 8 runs (cell with vacuum): from 76 s (36 atoms, 9 k-points, 9 steps) to 8.2 min (108 atoms, 6 k-points, 8 steps) on 16 vCPUs, summing to 28 min.", "r²SCAN+rVV10 single point with band energies, 4 runs (cell with vacuum): from 97 s (54 atoms, 6 k-points, bands at 17 k-points) to 8.7 min (108 atoms, 6 k-points, bands at 17 k-points) on 16 vCPUs (AMD EPYC), summing to 17 min.", "r²SCAN+rVV10 single point with band energies, 2 runs (18 atoms, bands at 1 k-point): 17 s (15 k-points) and 28 s (21 k-points) on 4 vCPUs.", "HSE06 single point with band energies (18 atoms, 21 k-points, bands at 3 k-points): 70 s on 16 vCPUs (AMD EPYC).", "HSE06 single point, 3 runs (cell with vacuum): from 6.1 min (36 atoms, 2 k-points) to 34 min (54 atoms, 2 k-points) on 16 vCPUs (AMD EPYC), summing to 67 min.", "HSE06 single point (72 atoms, 2 k-points, cell with vacuum): 12 min on 32 vCPUs (AMD EPYC).", "Together these used 57 vCPU-hours and 5 s of an H100.", "These runs were for 6 cuts of its faces together."]}}